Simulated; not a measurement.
{"formula": "AuIn2", "space_group": "Fm-3m", "property": "sound speeds, the Debye temperature, and rough estimates of the thermal conductivity", "method": {"name": "Christoffel's equation for sound, starting from the crystal as relaxed in revPBE+D3", "program": "dft", "run_in": "revPBE+D3", "by_quantity": ["Debye temperature, longitudinal speed of sound, transverse speed of sound: revPBE+D3, from the elastic constants"], "in_general": "The elastic constants, from strained cells in the ground state's own method, give the speeds and the Debye temperature. Cahill's model gives the conductivity of a glass, and Slack's formula a rough one for the crystal, with no scattering calculated and the anharmonicity guessed from Poisson's ratio. In our test on 51 measured crystals, with r²SCAN's elastic constants, Slack's was typically off by a factor of 2.6, either way. The ground state's own program gives the stresses. Our own scripts fit the elastic constants to them, and apply the published formulas."}, "structure": {"cell": {"a": 6.552}, "sites": [["Au", "4a", 0, 0, 0], ["In", "8c", 0.25, 0.25, 0.25]], "relaxed_in": "revPBE+D3", "starting_structure": "a measured one from the Crystallography Open Database"}, "values": {"longitudinal_sound_speed_of_a_polycrystal_in_km/s": 3.02, "shear_sound_speed_of_a_polycrystal_in_km/s": 1.42, "Debye_mean_of_the_sound_speeds_in_km/s": 1.59, "highest_sound_speed_in_any_direction_in_km/s": 3.06, "lowest_sound_speed_in_any_direction_in_km/s": 1.32, "acoustic_impedance_of_a_polycrystal_in_MRayl": 30.4, "Debye_temperature_from_the_elastic_constants_in_K": 166, "least_lattice_thermal_conductivity_at_300_K_by_Cahill's_model_in_W/(m_K)": 0.39, "lattice_thermal_conductivity_at_300_K_by_Slack's_formula_in_W/(m_K)": null}, "notes_on_the_results": {"notes": ["Sound, from the elastic constants by the DFT code's revPBE+D3: in a polycrystal 3.02 km/s lengthwise and 1.42 in shear, from a bulk modulus of 65.0 GPa, a shear modulus of 20.2 GPa and a density of 10.08 g/cm³. Its acoustic impedance is 30.4 MRayl.", "The three waves' speeds in km/s are 2.97, 1.48 and 1.48 along a. Over all directions they range from 1.32 to 3.06.", "Debye temperature: 166 K, from a mean speed of 1.59 km/s, which is over the single crystal's directions and weights the slowest waves most.", "Cahill's model gives 0.39 W/(m K) at 300 K for the conductivity that its lattice would have as a glass, which is roughly the least that it could have.", "In revPBE+D3 it is a metal, whose electrons carry and scatter heat, so Slack's estimate is left out."]}, "run_times": {"this_calculation": ["revPBE+D3 relaxation in a fixed cell for the elastic constants, 2 runs (3 atoms, 16×16×16 k-mesh, 3 steps): 10 to 21 s each on 16 vCPUs (AMD EPYC)."]}}